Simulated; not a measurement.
{"formula": "Bi3AuO6", "space_group": "P2/m", "property": "surface energy and band edges", "of": {"face": "(1 1 0)", "termination": "O, with O at 0.25 Å and O at 0.44 Å beneath it as cut"}, "method": {"name": "r²SCAN on a slab, with HSE06 for the band edges that are marked so", "program": "dft", "known_error": "In our tests on ten faces, ionisation energies were on average 0.4 eV off in HSE06 and 0.8 in r²SCAN, and up to 1.1 and 1.7 too low (MgO), and seven faces' affinities 0.3 and 0.4 eV off on average, and up to 0.9 and 1.2; the surface energy is untested."}, "notes": ["The band edges are the crystal's own, and leave out the face's states in the gap.", "The cut breaks 12.5 Bi–O (2.31 to 2.66 Å) bonds per nm², for the two new faces together.", "The slab is bare and stoichiometric. A learned potential (PET-OMat) chose its cut and starting positions, from which r²SCAN relaxed it, with its middle held. A reconstruction may have been missed.", "The remaining notes are on the crystal's structure and ground state.", "In our tests on compounds of Rh, Ir, Pd, Pt or Au with oxygen or a halogen, the gap in r²SCAN was typically 30 to 50% narrower than HSE06's, which may itself be too wide."], "caution": "Some of these results are doubtful; see the notes after them.", "values": {"surface_energy_J_per_m2": 0.41, "ionisation_energy_eV": 5.57, "electron_affinity_eV": 4.11, "ionisation_energy_hse06_eV": 6.11, "electron_affinity_hse06_eV": 3.74, "gap_at_face_eV": 1.05, "filled_surface_states_above_valence_top_eV": 0.42, "tensile_surface_stress_averaged_over_directions_N_per_m": 0.1, "outer_atoms_move_out_from_slab_middle_A": {"O": -0.33}}, "structure": {"cell": {"a": 3.981, "b": 5.66, "c": 6.98, "beta": 100.2}, "sites": [["Bi", "1a", 0, 0, 0], ["Bi", "2n", 0.3904, 0.5, 0.7389], ["Au", "1c", 0, 0, 0.5], ["O", "2j", 0.5, 0.2674, 0], ["O", "4o", 0.0679, 0.2424, 0.3016]], "relaxed_in": "r²SCAN", "starting_structure": "a calculated one, made by putting other elements into a structure from the Materials Project or the Crystallography Open Database and relaxing it with the learned potential PET-OMat", "slab": {"atoms": 60, "thickness_A": 19.3, "surface_cell": {"a": 6.92, "b": 6.98, "gamma": 84.2}}}, "ground_state": {"method": "r²SCAN", "program": "dft", "energy_above_hull_meV_per_atom": 24, "magnetic_order": "none"}, "notes_on_the_results": {"notes": ["The surface stress isn't converged with thickness: a thinner slab gives -0.3 N/m.", "The values leave out spin–orbit coupling, which takes the crystal's gap from 1.47 to 1.46 eV, and can move both band edges.", "The remaining notes are on the crystal's structure and ground state.", "The crystal's relaxation began in space group P-1 with 10 atoms in the primitive cell, and ended within 0.03 Å of the higher symmetry of space group P2/m."]}, "run_times": {"this_property": ["The learned potential PET-OMat, first guess at the structure, which DFT may not use (10 atoms): 9 s on 4 vCPUs (AMD EPYC).", "The learned potential PET-OMat, screening and relaxations of candidate slabs, 3 runs (at most 128 atoms): from 2.1 min (1 face) to 10 min (14 faces) on 16 vCPUs (AMD EPYC), summing to 15 min.", "r²SCAN relaxation in a fixed cell (40 atoms, 9 k-points, cell with vacuum, 7 steps): 48 s on 4 vCPUs (AMD EPYC 9R45).", "r²SCAN relaxation in a fixed cell (60 atoms, 6 k-points, cell with vacuum, 7 steps): 36 s on 16 vCPUs (AMD EPYC).", "r²SCAN single point, 4 runs: from 10 s (20 atoms, 42 k-points) to 1.9 min (60 atoms, 6 k-points, cell with vacuum) on 4 vCPUs, summing to 2.9 min.", "r²SCAN relaxation in a fixed cell, 4 runs (cell with vacuum): from 42 s (60 atoms, 6 k-points, 8 steps) to 2.4 min (100 atoms, 6 k-points, 12 steps) on 16 vCPUs (AMD EPYC), summing to 5.4 min.", "r²SCAN single point, 6 runs: from 8 s (20 atoms, 56 k-points) to 71 s (100 atoms, 8 k-points, cell with vacuum) on 16 vCPUs (AMD EPYC), summing to 3.2 min.", "r²SCAN single point (40 atoms, 4 k-points, cell with vacuum): 30 s on 4 vCPUs (AMD EPYC).", "r²SCAN single point with band energies, 3 runs (cell with vacuum): from 46 s (60 atoms, 9 k-points, bands at 20 k-points) to 2.2 min (100 atoms, 8 k-points, bands at 22 k-points) on 16 vCPUs (AMD EPYC), summing to 4.8 min.", "r²SCAN single point with band energies, 2 runs (10 atoms, bands at 1 k-point): 11 s (54 k-points) and 16 s (108 k-points) on 4 vCPUs (AMD EPYC).", "HSE06 single point with band energies (10 atoms, 108 k-points, bands at 4 k-points): 24 s on 16 vCPUs (AMD EPYC).", "HSE06 single point, 2 runs (4 k-points, cell with vacuum): 50 s (40 atoms) and 2.2 min (60 atoms) on 16 vCPUs (AMD EPYC).", "Together these used 9.0 vCPU-hours.", "These runs were for 3 cuts of its faces together."]}}